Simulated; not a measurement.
{"material": "amorphous SiO₂/largely crystalline HfO₂ with an oxide layer of 75% Lu and 25% Al", "family": "dipole layers between amorphous silica and largely crystalline hafnia", "design": {"dopant": "Al", "codopant": "Lu", "share": 75}, "added_cations_1e14_per_cm2": {"Al": 1.81, "Lu": 5.44}, "method": "Learned potentials made this structure. NEP89 quenched the two films, and PET-MAD relaxed them, and then, with every mass set to 25 u, melted the middle of the stack at 5000 K, held it at 3200 K for 4.5 ps, cooled it to 1400 K in 9 ps and then to 100 K, and relaxed it. r²SCAN at 500 eV (PAW, Γ point, dipole correction) then relaxed it for up to 12 steps, towards 0.12 eV/Å. Atoms tagged 0 stayed where the potentials put them, and those tagged 2 moved as one body. The undoped stacks' and crystalline oxides' values were calculated beforehand in the DFT code, with the same PAW files. A threshold shift is the vacuum step of a blank, which is the same stack with a layer of HfO₂, less this stack's.", "check_against_measurements": "This method missed its check: for six elements, differences between mean shifts were 0.32 V off, where 0.25 was allowed and predicting no change gives 0.44. That supports a large change's direction, and not its size. The other quantities are unchecked. Measured with Al alone, in other stacks: +40 mV for each 10¹⁴/cm² (Suarez-Segovia et al., IEEE Electron Device Letters), and +0.12 V for 0.56 nm of its oxide (Zheng et al., IEEE Transactions on Electron Devices, 2022). No measured shift was compared for Lu.", "limits": "There is no silicon channel, gate metal or fixed charge, and the layer was put at the interface by hand. The potentials have no explicit long-range electrostatics. PET-MAD's energies favour large dipoles more than r²SCAN's do, so it probably exaggerates differences between layers. The slab's free faces can set its gap. The melt's height is fixed by an assumed volume for each oxide, which the added thickness mostly repeats.", "note": "This is one small glass. Its step scatters from glass to glass by 0.6 to 1.2 V, depending on the layer, so only the mean of many is a prediction. A state's shares are as the DFT code divides it among the atoms, and another division would give other shares.", "zero_of_the_shifts": "The blank only adds HfO₂ to HfO₂, which should shift nothing, yet its vacuum step lies 0.26 ± 0.05 V from that of the stack with no layer, for an unknown cause. So the zero of these shifts is unsure by about that much, and those from the blank were mostly more negative than the measured ones. This layer's mean shift is negative from the blank and positive from the stack with no layer, so the calculation doesn't show which way it moves a threshold.", "threshold_shift_of_all_cells_V": {"mean": -0.116, "standard_error": 0.075, "cells": 128, "mean_from_the_stack_with_no_layer": 0.149}, "r2SCAN": {"vacuum_step_hafnia_less_silica_eV": -1.154, "slab_gap_eV": 3.761, "highest_filled_state_shares": {"O": 0.9, "Si": 0.01, "Hf": 0.03, "Al": 0.0, "Lu": 0.06}, "lowest_empty_state_shares": {"O": 0.41, "Si": 0.0, "Hf": 0.59, "Al": 0.0, "Lu": 0.0}, "threshold_shift_V": 0.188, "largest_force_left_eV_per_angstrom": 0.105, "dopants": {"Al": {"effective_coordination_number": 3.95, "oxygen_bond_angstrom": 1.781, "share_of_its_oxygens_on_Si": 0.29, "share_of_its_oxygens_on_Hf": 0.71}, "Lu": {"effective_coordination_number": 4.66, "oxygen_bond_angstrom": 2.18, "share_of_its_oxygens_on_Si": 0.71, "share_of_its_oxygens_on_Hf": 0.33}}, "Si_O_Si_bridges": 39, "oxygens_on_one_Si": 18, "O_O_bonds": 0}, "HSE06_on_that_structure": {"vacuum_step_hafnia_less_silica_eV": -1.317, "slab_gap_eV": 4.79}, "structure_from_the_learned_potentials": {"cell_angstrom": [10.5, 10.5, 29.0], "elements": "O Si Si Si O O O Si O O O O O O O Si O O Si Si O O Si O O Si O O Si O Si O Si O Si O O O Si O O O O O Si Si O O O Si O O O O Si O O Si O O O O O Si O Si O Si Si Si O O O O Hf O O O Hf Hf O Hf O Hf Hf O O Hf O O O O Hf O O O O Hf Hf O O O Hf O O Hf O O O O Hf O Hf Hf O O Hf Hf Hf O O O O O O O O O Hf O O Hf Hf Hf Hf O O O O Hf O O O O Al O O Lu O O O Lu O Lu O O Lu O Al Lu Lu O O O", "tags": "00010101100101010011101101110001011110000001000010010101011110101100010112121211111222221212111212222222112122211212121121221211112122121122211111111111111111111111", "positions_angstrom": [[7.743, 0.365, 5.628], [9.655, 6.299, 8.247], [7.18, 1.645, 6.503], [9.888, 7.413, 11.005], [1.966, 5.513, 5.83], [2.708, 3.894, 9.787], [10.245, 7.582, 7.462], [1.927, 8.794, 10.241], [1.943, 1.032, 16.746], [6.762, 8.245, 5.433], [7.498, 1.3, 8.081], [1.354, 3.474, 12.221], [8.402, 5.485, 7.596], [3.978, 0.894, 13.729], [0.429, 5.288, 8.168], [0.925, 10.334, 16.394], [3.124, 0.401, 6.854], [3.268, 7.054, 7.592], [6.505, 4.915, 16.073], [4.844, 1.983, 12.827], [2.957, 5.713, 11.635], [9.973, 4.476, 5.876], [4.012, 6.8, 11.197], [4.608, 8.326, 14.319], [5.882, 6.712, 7.421], [5.82, 8.048, 13.192], [5.715, 9.39, 12.28], [7.196, 10.166, 10.204], [1.796, 0.036, 7.724], [5.55, 1.588, 6.304], [4.544, 6.226, 8.179], [1.198, 10.065, 10.953], [3.195, 3.532, 8.271], [9.127, 6.798, 9.698], [10.411, 2.497, 12.36], [8.995, 4.617, 19.488], [9.298, 3.563, 12.754], [1.057, 1.199, 8.619], [6.973, 10.341, 8.63], [4.412, 6.795, 5.294], [4.245, 4.676, 7.796], [9.366, 8.758, 5.442], [4.045, 2.17, 8.379], [0.919, 7.557, 10.38], [7.913, 9.271, 6.023], [8.308, 4.665, 6.199], [7.144, 5.593, 5.395], [2.264, 9.379, 8.77], [5.898, 2.586, 13.879], [2.872, 6.86, 6.014], [5.365, 10.351, 8.272], [4.647, 6.545, 9.741], [7.734, 9.245, 7.671], [2.49, 1.62, 10.869], [6.051, 6.814, 5.809], [10.347, 1.891, 10.827], [7.751, 3.126, 6.173], [6.662, 0.09, 11.695], [1.921, 7.48, 13.809], [5.431, 5.993, 15.558], [9.407, 8.714, 11.783], [1.903, 3.441, 7.259], [5.234, 6.875, 12.238], [0.908, 4.65, 6.736], [9.943, 6.237, 12.144], [2.695, 3.191, 11.247], [0.64, 10.018, 6.753], [0.274, 8.526, 6.262], [4.538, 0.976, 7.422], [1.098, 1.066, 10.26], [1.712, 7.989, 5.624], [7.803, 0.463, 12.76], [7.56, 4.707, 14.825], [2.187, 5.859, 21.885], [5.83, 2.342, 19.269], [10.16, 2.364, 21.678], [9.232, 0.352, 19.357], [2.188, 9.36, 21.888], [9.614, 2.658, 19.63], [4.049, 6.401, 19.848], [1.2, 9.036, 17.445], [0.231, 5.885, 19.442], [6.264, 7.529, 19.999], [3.653, 9.358, 23.285], [6.318, 0.615, 22.183], [7.433, 2.366, 21.886], [4.905, 5.864, 21.701], [6.318, 7.613, 22.183], [2.38, 5.73, 19.01], [4.948, 0.612, 23.658], [3.966, 2.868, 18.912], [7.763, 4.115, 23.702], [8.377, 9.171, 19.881], [0.826, 4.008, 20.128], [5.786, 0.929, 17.704], [7.43, 9.365, 21.888], [9.73, 7.917, 14.896], [3.653, 2.358, 23.285], [8.91, 2.363, 23.266], [10.202, 7.614, 23.633], [7.762, 0.616, 23.701], [10.158, 5.862, 21.678], [3.652, 5.858, 23.283], [4.905, 9.364, 21.702], [1.034, 7.703, 20.091], [8.1, 0.681, 17.389], [2.505, 7.608, 23.701], [4.778, 5.719, 18.221], [2.505, 4.108, 23.701], [4.948, 7.61, 23.658], [1.073, 0.608, 22.166], [7.386, 9.416, 18.185], [1.015, 7.39, 15.614], [1.073, 4.108, 22.163], [0.189, 5.888, 17.411], [2.505, 0.608, 23.706], [7.374, 5.825, 19.199], [8.91, 5.862, 23.265], [0.359, 4.08, 16.476], [7.856, 2.356, 18.552], [10.203, 4.11, 23.634], [3.686, 8.29, 19.502], [10.2, 0.613, 23.634], [4.948, 4.112, 23.659], [2.366, 3.802, 16.908], [4.906, 2.365, 21.702], [7.384, 5.586, 17.295], [9.478, 2.985, 15.773], [1.968, 9.372, 19.322], [0.465, 5.45, 14.859], [2.188, 2.357, 21.887], [5.227, 9.586, 18.666], [1.072, 7.609, 22.163], [8.909, 9.363, 23.266], [2.272, 1.991, 18.489], [7.432, 5.864, 21.886], [8.94, 7.272, 19.494], [6.336, 4.224, 20.051], [7.763, 7.613, 23.7], [6.318, 4.114, 22.184], [10.158, 9.363, 21.678], [1.308, 0.72, 19.952], [6.252, 0.511, 20.124], [0.281, 2.646, 18.081], [4.521, 7.4, 15.915], [2.916, 6.676, 16.34], [10.393, 1.233, 13.369], [8.73, 6.25, 13.98], [4.923, 8.691, 16.998], [9.831, 0.111, 16.387], [3.976, 3.219, 12.211], [1.316, 5.649, 12.874], [1.399, 9.616, 14.985], [9.376, 9.781, 13.598], [3.233, 8.354, 11.173], [5.848, 3.496, 16.547], [5.303, 1.643, 15.737], [7.288, 7.775, 13.715], [3.184, 5.277, 17.455], [8.1, 2.583, 14.238], [2.963, 9.444, 13.466], [5.603, 1.317, 11.548], [7.304, 0.969, 15.576], [3.462, 0.165, 18.75]]}, "structure_after_r2SCAN": {"cell_angstrom": [10.5, 10.5, 29.0], "elements": "O Si Si Si O O O Si O O O O O O O Si O O Si Si O O Si O O Si O O Si O Si O Si O Si O O O Si O O O O O Si Si O O O Si O O O O Si O O Si O O O O O Si O Si O Si Si Si O O O O Hf O O O Hf Hf O Hf O Hf Hf O O Hf O O O O Hf O O O O Hf Hf O O O Hf O O Hf O O O O Hf O Hf Hf O O Hf Hf Hf O O O O O O O O O Hf O O Hf Hf Hf Hf O O O O Hf O O O O Al O O Lu O O O Lu O Lu O O Lu O Al Lu Lu O O O", "tags": "00010101100101010011101101110001011110000001000010010101011110101100010112121211111222221212111212222222112122211212121121221211112122121122211111111111111111111111", "positions_angstrom": [[7.743, 0.365, 5.628], [9.655, 6.299, 8.247], [7.18, 1.645, 6.503], [9.8, 7.59, 10.978], [1.966, 5.513, 5.83], [2.658, 4.0, 9.725], [10.245, 7.582, 7.462], [1.962, 8.823, 10.253], [1.94, 1.391, 16.487], [6.762, 8.245, 5.433], [7.498, 1.3, 8.081], [1.351, 3.648, 12.155], [8.402, 5.485, 7.596], [4.041, 1.114, 13.612], [0.429, 5.288, 8.168], [0.965, 10.645, 16.196], [3.124, 0.401, 6.854], [3.268, 7.054, 7.592], [6.466, 5.183, 15.924], [4.89, 2.178, 12.67], [3.023, 5.774, 11.62], [9.973, 4.476, 5.876], [4.087, 6.852, 11.178], [4.555, 8.562, 14.197], [5.882, 6.712, 7.421], [5.798, 8.267, 13.131], [5.686, 9.591, 12.2], [7.231, 10.2, 10.189], [1.796, 0.036, 7.724], [5.55, 1.588, 6.304], [4.544, 6.226, 8.179], [1.367, 10.145, 11.011], [3.195, 3.532, 8.271], [9.126, 6.898, 9.659], [10.443, 2.639, 12.262], [9.025, 5.035, 19.253], [9.292, 3.683, 12.547], [1.057, 1.199, 8.619], [6.973, 10.341, 8.63], [4.412, 6.795, 5.294], [4.245, 4.676, 7.796], [9.366, 8.758, 5.442], [4.045, 2.17, 8.379], [0.91, 7.624, 10.489], [7.913, 9.271, 6.023], [8.308, 4.665, 6.199], [7.144, 5.593, 5.395], [2.264, 9.379, 8.77], [5.92, 2.842, 13.707], [2.872, 6.86, 6.014], [5.365, 10.351, 8.272], [4.712, 6.539, 9.731], [7.734, 9.245, 7.671], [2.522, 1.766, 10.86], [6.051, 6.814, 5.809], [10.397, 1.958, 10.766], [7.751, 3.126, 6.173], [6.678, 0.252, 11.621], [1.866, 7.734, 13.581], [5.381, 6.241, 15.39], [9.396, 8.948, 11.686], [1.903, 3.441, 7.259], [5.317, 7.03, 12.197], [0.908, 4.65, 6.736], [9.763, 6.44, 12.127], [2.691, 3.363, 11.204], [0.64, 10.018, 6.753], [0.274, 8.526, 6.262], [4.538, 0.976, 7.422], [1.165, 1.131, 10.259], [1.712, 7.989, 5.624], [7.812, 0.682, 12.662], [7.5, 4.938, 14.67], [2.233, 6.299, 21.654], [5.887, 2.774, 18.971], [10.206, 2.804, 21.448], [9.316, 0.751, 19.114], [2.234, 9.799, 21.657], [9.652, 3.078, 19.417], [4.045, 6.797, 19.642], [1.218, 9.415, 17.307], [0.26, 6.303, 19.213], [6.315, 7.978, 19.772], [3.699, 9.798, 23.055], [6.364, 1.055, 21.953], [7.479, 2.806, 21.655], [4.951, 6.304, 21.471], [6.364, 8.053, 21.953], [2.395, 6.122, 18.792], [4.994, 1.052, 23.427], [3.988, 3.264, 18.708], [7.81, 4.555, 23.472], [8.464, 9.581, 19.663], [0.851, 4.435, 19.901], [5.846, 1.268, 17.501], [7.476, 9.804, 21.658], [9.738, 8.204, 14.839], [3.699, 2.798, 23.055], [8.956, 2.803, 23.036], [10.248, 8.053, 23.402], [7.808, 1.056, 23.47], [10.204, 6.302, 21.448], [3.698, 6.298, 23.053], [4.951, 9.804, 21.472], [1.072, 8.114, 19.87], [8.182, 1.07, 17.163], [2.551, 8.047, 23.471], [4.794, 6.101, 18.032], [2.551, 4.548, 23.471], [4.994, 8.05, 23.428], [1.119, 1.048, 21.936], [7.459, 9.823, 17.991], [1.047, 7.664, 15.445], [1.119, 4.548, 21.933], [0.212, 6.206, 17.179], [2.551, 1.048, 23.476], [7.412, 6.242, 18.973], [8.956, 6.302, 23.035], [0.376, 4.373, 16.274], [7.918, 2.756, 18.32], [10.25, 4.55, 23.404], [3.73, 8.69, 19.325], [10.247, 1.053, 23.403], [4.994, 4.552, 23.429], [2.392, 4.136, 16.709], [4.952, 2.805, 21.472], [7.386, 5.929, 17.072], [9.453, 3.275, 15.645], [2.026, 9.782, 19.145], [0.47, 5.716, 14.67], [2.234, 2.797, 21.657], [5.299, 9.952, 18.488], [1.118, 8.049, 21.933], [8.955, 9.802, 23.035], [2.334, 2.345, 18.239], [7.478, 6.304, 21.656], [8.991, 7.679, 19.234], [6.38, 4.651, 19.818], [7.809, 8.053, 23.47], [6.364, 4.554, 21.954], [10.204, 9.803, 21.448], [1.388, 1.14, 19.746], [6.292, 0.965, 19.9], [0.327, 2.988, 17.892], [4.546, 7.691, 15.8], [2.924, 7.011, 16.185], [10.483, 1.413, 13.307], [8.687, 6.559, 13.991], [5.016, 8.977, 16.857], [9.866, 0.391, 16.115], [4.018, 3.405, 12.082], [1.242, 5.901, 12.674], [1.475, 9.842, 14.848], [9.362, 10.034, 13.568], [3.307, 8.38, 11.086], [5.83, 3.775, 16.458], [5.296, 1.891, 15.544], [7.26, 8.085, 13.712], [3.216, 5.594, 17.277], [8.086, 2.872, 14.078], [2.935, 9.682, 13.256], [5.643, 1.49, 11.401], [7.328, 1.243, 15.379], [3.501, 0.535, 18.462]]}, "run_times": ["melt and quench of 2 cells with the learned potential PET-MAD, 64 runs (164 atoms): 2,341 to 5,345 s each on 4 vCPUs (AMD EPYC, Intel Xeon).", "r²SCAN relaxation, 128 runs (164 atoms): 129 to 1,800 s each on 16 vCPUs (AMD EPYC, Intel Xeon).", "HSE06 single point, 4 runs (164 atoms): 453 to 1,175 s each on 16 vCPUs (AMD EPYC, Intel Xeon)."]}